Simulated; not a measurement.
{"material": "amorphous Al₆₆Ca₂₀Si₁₄ oxynitride with 17% N", "nominal_atomic_percent": {"Al": 28.03, "Ca": 8.49, "N": 9.78, "O": 47.75, "Si": 5.95}, "how_its_cells_were_made": "The learned potential PET-MAD-S 1.6 cooled 6 melts of about 100 atoms (starting temperature 3500 to 3900 K) at 77 to 87 K/ps, with its pressure corrected to DFT's, to 45% of their starting temperature, and then to 300 K in a few ps. VASP, in r²SCAN+rVV10 without spin, then relaxed each glass's atoms and volume at 0 K. Springs kept the hot anions from pairing. So fast a quench leaves more disorder than a real glass has, and the composition may really crystallise or unmix.", "cell": "Number 1 of 6. One cell's values scatter about the glass's.", "atoms_in_the_cell": {"Al": 28, "Ca": 9, "N": 10, "O": 48, "Si": 6}, "structure": {"method": "A learned potential's quench, last relaxed in r²SCAN+rVV10 by our DFT code.", "cubic_cell_side_angstrom": 10.637, "positions_angstrom": {"Al": [[3.5, 9.81, 9.29], [6.15, 2.19, 3.04], [9.61, 2.25, 5.47], [7.27, 9.14, 1.09], [5.45, 10.03, 3.75], [6.05, 10.25, 8.73], [0.7, 9.34, 8.19], [6.67, 1.56, 5.99], [6.72, 7.55, 3.41], [1.94, 7.82, 0.34], [5.02, 7.01, 5.65], [6.53, 5.03, 3.58], [5.94, 7.52, 8.72], [9.39, 5.69, 4.74], [4.47, 3.81, 5.11], [4.83, 4.45, 9.57], [10.52, 9.53, 0.21], [0.46, 4.63, 1.78], [9.24, 5.57, 9.97], [4.63, 8.35, 1.17], [9.15, 3.38, 3.21], [1.98, 2.55, 5.61], [8.38, 0.13, 3.61], [4.33, 1.75, 0.4], [3.38, 5.68, 1.32], [10.36, 6.69, 7.42], [8.8, 8.67, 9.17], [2.74, 5.47, 6.92]], "Ca": [[3.2, 10.0, 5.97], [7.17, 4.76, 7.2], [1.49, 10.5, 2.73], [2.35, 6.32, 4.1], [7.77, 8.23, 6.14], [9.78, 1.81, 8.27], [4.47, 2.26, 7.84], [9.67, 7.26, 2.13], [1.77, 4.38, 9.48]], "N": [[5.97, 1.84, 1.24], [5.87, 3.2, 6.1], [7.78, 5.09, 0.36], [4.54, 2.91, 3.49], [10.52, 8.44, 6.83], [6.16, 7.77, 0.18], [5.7, 8.42, 4.66], [2.68, 4.27, 5.53], [6.7, 0.73, 4.2], [8.51, 2.15, 10.64]], "O": [[2.09, 4.92, 2.23], [9.9, 10.12, 9.02], [4.8, 8.9, 8.52], [7.71, 6.24, 4.28], [8.86, 4.13, 8.9], [10.34, 3.01, 1.81], [6.31, 6.23, 2.27], [3.32, 6.99, 6.11], [3.85, 0.16, 3.81], [4.52, 0.57, 9.63], [5.13, 5.5, 4.6], [1.14, 5.73, 7.69], [2.25, 10.05, 8.1], [6.33, 3.34, 9.29], [10.53, 7.16, 4.42], [0.88, 8.47, 9.72], [0.42, 2.18, 6.38], [3.27, 9.02, 0.21], [0.02, 5.5, 0.33], [0.48, 2.55, 9.95], [7.29, 8.81, 8.33], [9.35, 9.59, 4.62], [4.92, 5.1, 0.67], [1.41, 9.3, 4.65], [5.98, 5.85, 9.3], [9.32, 6.97, 8.9], [9.35, 3.9, 4.94], [7.93, 8.49, 2.66], [9.89, 5.13, 2.98], [6.12, 6.88, 7.0], [0.79, 8.58, 1.53], [0.02, 0.5, 0.94], [5.62, 9.48, 2.05], [8.37, 1.67, 6.53], [3.61, 7.24, 2.13], [7.37, 3.56, 3.09], [8.93, 8.67, 0.3], [9.37, 1.63, 3.81], [3.72, 3.12, 10.1], [2.58, 6.28, 10.52], [5.99, 0.51, 7.26], [9.07, 6.07, 6.44], [3.74, 4.77, 8.19], [3.14, 1.5, 6.34], [1.93, 1.9, 3.89], [3.12, 1.32, 1.64], [7.01, 10.46, 10.26], [8.07, 0.17, 1.81]], "Si": [[7.73, 3.63, 10.06], [0.02, 8.68, 5.15], [10.21, 2.01, 0.5], [3.42, 1.72, 3.23], [7.32, 1.09, 0.66], [6.33, 6.06, 0.5]]}}, "density": {"method": "The volume that VASP's r²SCAN+rVV10 gave after the learned potential's quench.", "known_error": "It was 4% from the measured density (root mean square) in 45 oxide glasses and dense films.", "g_per_cm3": 3.03}, "thermal_conductivity": {"method": "Calculated by the harmonic theory of Allen and Feldman, in r²SCAN+rVV10 without spin, by our plane-wave PAW DFT code. That relaxed the cell's atoms again at its volume, to 0.003 eV/Å, and found its force constants by perturbation theory, at 500 eV and Γ. They were interpolated to 4×4×4 wavevectors, with the long-ranged forces of the Born charges. A mode's diffusivity sums its couplings to the others by the heat flux, and we gave that sum's delta function a Gaussian's standard deviation of 1.4 meV, which is four spacings of the lower half of the modes. The modes have Bose–Einstein statistics, and the structure is frozen at every temperature. Anharmonicity, the long free paths of sound waves, any electrons' heat and a film's interfaces are left out.", "known_error": "It usually reads low, and it failed its check on films. For about 55 bulk oxide glasses at room temperature, it gave a median 0.8 of the measured value, and 0.65 to 1.1 for eight in ten. About a quarter of those were measured as diffusivities, which we multiplied by our own heat capacities. For 19 oxide and nitride films the median was 0.8 too, but that range was 0.5 to 1.6, and it predicted the changes between one laboratory's films no better than assuming none. In–Zn and In–Ga–Zn oxides read 0.45 to 0.75, and no oxide of Hf or Zr could be checked. Other temperatures are nearly unchecked, and the cold values can be much lower still, as Si₃N₄'s was at 100 K.", "at_300_k_w_per_m_k": 1.17, "along_x_y_and_z_at_300_k_w_per_m_k": [1.12, 1.18, 1.2], "by_temperature_w_per_m_k": {"100 K": 0.489, "150 K": 0.745, "200 K": 0.932, "250 K": 1.07, "300 K": 1.17, "400 K": 1.29, "500 K": 1.37, "600 K": 1.41}}, "dielectric_response": {"method": "Perturbation theory in r²SCAN+rVV10 by our DFT code, on a shifted 2×2×2 mesh, with the ions' part from the harmonic modes at Γ. One soft mode can dominate that part in a cell.", "known_error": "These weren't themselves checked against measurements. In 356 oxide cells both constants were a median 2% above those of a method in VASP, whose static constant erred by about 25% against measured oxides. That one was 1.6 to 1.8 times too high for five of nine films with much La or Zr, and only 0.4 to 0.6 of the four highest measured constants, those of Nb₂O₅, SrTa₂O₆, LaLuO₃ and a bismuth borate.", "electronic_dielectric_constant": 3.05, "static_dielectric_constant": 8.86, "mean_born_charges_e": {"Al": 2.63, "Ca": 2.39, "N": -2.19, "O": -1.91, "Si": 3.06}}, "run_times": ["r²SCAN+rVV10 relaxation, perturbation theory with a field and Allen–Feldman sums in our DFT code (101 atoms): 468 s on 16 vCPUs (AMD EPYC)."]}